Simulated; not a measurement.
{"formula": "Rb5Np2F12", "space_group": "P-1", "property": "electric field gradients and quadrupole couplings", "method": {"name": "r²SCAN+U (U = 1 eV on Np)", "program": "dft", "known_error": "In our tests on 74 crystals, none a known magnet or with a U, 83 quadrupole couplings lay typically 10% from the measured ones, but small ones can be far off, and in four salts with nearly degenerate d orbitals Fe's Mössbauer splittings were mostly 1.6 to 3 times too large."}, "notes": ["The gradients are for atoms at rest. Vzz is the tensor's principal value of largest size. A coupling is the size of eQVzz/h, for the isotope's tabulated quadrupole moment Q (Stone, IAEA, INDC(NDS)-0833, 2021). A site's number counts its element's sites in the structure's order.", "Spin–orbit coupling is left out, which can move the gradients at and beside Np. In our tests it moved some heavy elements' by next to nothing, and Bi's in Bi₂Se₃ by over half.", "The gradients are those of the magnetic state, whose order, uneven filling of the orbitals or slight distortion can give a site a gradient or an asymmetry that the structure's symmetry forbids. Where it makes a site's atoms differ, the largest is given. An NQR line leaves out the hyperfine field of that order, which would split it.", "The remaining notes are on the crystal's structure and ground state.", "The ground state's moments on neptunium are the spins alone, without the orbital moments that spin–orbit coupling brings. The real moments on neptunium, and their order, may be quite different, or they may vanish.", "r²SCAN+U can choose the wrong magnetic order, or give one to a crystal that really has none."], "caution": "Some of these results are doubtful; see the notes after them.", "structure": {"cell": {"a": 6.919, "b": 7.725, "c": 8.239, "alpha": 63.21, "beta": 86.56, "gamma": 77.14}, "sites": [["Rb", "1a", 0, 0, 0], ["Rb", "2i", 0.02, 0.7118, 0.5848], ["Rb", "2i", 0.4955, 0.5085, 0.2375], ["Np", "2i", 0.492, 0.0019, 0.2504], ["F", "2i", 0.2624, 0.8136, 0.2911], ["F", "2i", 0.2715, 0.2864, 0.1903], ["F", "2i", 0.3084, 0.3105, 0.574], ["F", "2i", 0.3099, 0.7816, 0.8995], ["F", "2i", 0.3325, 0.9416, 0.538], ["F", "2i", 0.3486, 0.1392, 0.9436]], "relaxed_in": "r²SCAN+U (U = 1 eV on Np)", "starting_structure": "a calculated one from the Alexandria database"}, "values": {"sites": {"Rb1": {"Vzz_1e21_V_per_m2": -9.85, "asymmetry": 0.35, "Vzz_axis": "at 38° to its shortest bond (to F)", "isotope": "87Rb", "quadrupole_coupling_size_MHz": 31.8, "highest_NQR_line_MHz": 16.2}, "Rb2": {"Vzz_1e21_V_per_m2": -9.09, "asymmetry": 0.58, "Vzz_axis": "at 14° to its shortest bond (to F)", "isotope": "87Rb", "quadrupole_coupling_size_MHz": 29.4, "highest_NQR_line_MHz": 15.5}, "Rb3": {"Vzz_1e21_V_per_m2": -5.35, "asymmetry": 0.93, "Vzz_axis": "at 32° to its shortest bond (to F)", "isotope": "87Rb", "quadrupole_coupling_size_MHz": 17.3, "highest_NQR_line_MHz": 9.82}, "Np": {"Vzz_1e21_V_per_m2": null}, "F1": {"Vzz_1e21_V_per_m2": 2.57, "asymmetry": 0.53}, "F2": {"Vzz_1e21_V_per_m2": 2.25, "asymmetry": 0.61}, "F3": {"Vzz_1e21_V_per_m2": 2.82, "asymmetry": 0.62}, "F4": {"Vzz_1e21_V_per_m2": 2.28, "asymmetry": 0.53}, "F5": {"Vzz_1e21_V_per_m2": 2.34, "asymmetry": 0.87}, "F6": {"Vzz_1e21_V_per_m2": 3.2, "asymmetry": 0.47}}}, "ground_state": {"method": "r²SCAN+U", "program": "dft", "energy_above_hull_meV_per_atom": 49, "magnetic_order": "ferromagnetic", "kind_of_order_is_decided_in_this_method": false}, "notes_on_the_results": {"notes": ["In 10²¹ V/m², Vzz comes out as −27.9 (asymmetry 0.29) at Np. That isn't given as a value, since the f shell may be partly filled, and this calculation can't be relied on for which of its orbitals are filled.", "At F1, F2, F3, F4, F5 and F6, a coarser mesh of k-points may change the gradient by up to a quarter, or by 0.04 × 10²¹ V/m² where it is small.", "Where the asymmetry is near 1, Vzz's sign and axis say little.", "The remaining notes are on the crystal's structure and ground state.", "The crystal's relaxation moved far from the starting structure.", "The crystal's relaxation began in space group C2/m with 19 atoms in the primitive cell, and didn't keep that symmetry.", "The magnetic order is undecided, since the lowest states are too close to rank with confidence.", "The electrons with a U may settle in several states, and this is the lowest that a search found in this cell. An order of f orbitals can distort a crystal far more here than it really does.", "The crystal comes out as a metal with its U, which suits insulators: a U favours moments, and an order of charges or orbitals that would open a gap can be missed."]}, "run_times": {"this_property": ["r²SCAN+U single point with electric field gradients, 2 runs (19 atoms, spin-polarised): 2.7 min (240 k-points) and 4.4 min (504 k-points) on 16 vCPUs (Intel Xeon)."]}}